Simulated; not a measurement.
{"formula": "BaGa(BO3)F2", "space_group": "P6_3/m", "property": "point defect", "of": {"defect": "interstitial H"}, "method": {"name": "r²SCAN supercell at one k-point, searched from several starting structures in PBEsol, relaxed in VASP, given its energies by single points in our DFT code, corrected for its size, and set against HSE06's band edges", "program": "VASP 6.6.1 for the supercells' structures, with our DFT code for their energies, our DFT code for the band edges and the permittivity, and pydefect 0.10.1 for the correction", "known_error": "Hydrogen's levels were 0.07 eV from measured ones on average in eight semiconductors, though in wide gaps it came out deep where a shallow state is also seen; formation energies were 0.5 eV off for Schottky and Frenkel pairs, nearly all in halides, and a like calculation of neutral oxygen vacancies was 0.8 eV off. All those tests but the oxygen vacancies' had VASP's energies for the supercells, and not our DFT code's. The cells weren't relaxed again in our DFT code, which would usually change the energies only slightly."}, "notes": ["Charges from +1 to −1 were calculated, in a supercell of 64 atoms whose images lie 9.6 Å apart. There, at one mean-value k-point, away from Γ, VASP relaxed eleven defect structures with PBEsol, and then, with r²SCAN, the best at each charge that the defect held. A relaxation stops, often at its first step in the second functional, once it is predicted to gain under 4 meV more in the first or 8 meV in the second, and that gain is counted. One that runs out of steps may have up to 50 meV left. The size correction (after Kumagai and Oba) uses a static permittivity of 9.4 to 10.1 by axis.", "Only its likeliest places were calculated, so a lower one may have been missed. Only the nearest neighbours are listed, so longer bonds may be left out. HSE06 often makes so wide a gap too narrow, by a few tenths of an eV or, in the widest, by over 2 eV, so levels may lie further from one edge or both than is given, and one just inside the true gap may be missed. The edges' error also passes into the formation energies of charged states, and of those with a shallow or localised carrier.", "The remaining notes are on the crystal's structure and ground state.", "The gap in r²SCAN is typically 20 to 30% too narrow, by our tests."], "caution": "Some of these results are doubtful; see the notes after them.", "structure": {"cell": {"a": 4.894, "c": 9.579}, "sites": [["Ba", "2b", 0, 0, 0], ["Ga", "2c", "1/3", "2/3", 0.25], ["B", "2d", "2/3", "1/3", 0.25], ["O", "6h", 0.3753, 0.0652, 0.25], ["F", "4f", "1/3", "2/3", 0.0457]], "relaxed_in": "r²SCAN", "starting_structure": "a measured one from the Crystallography Open Database"}, "values": {"host_band_gap_eV": 7.21, "stable_charges": [1, -1], "transition_levels": [{"charges": "+1/-1", "above_valence_band_eV": 4.8, "below_conduction_band_eV": 2.41}], "formation_energy_with_fermi_level_at_valence_band_top_eV": {"+1": -2.29, "-1": 7.31}, "formation_energy_with_fermi_level_in_mid_gap_eV": 1.31, "growth_for_these_energies": {"favours_the_defect": "most", "chemical_potentials_from_elements_at_0_K_eV": {"H": -0.71}, "in_equilibrium_with": ["H₂ gas at 1000 K and 1 bar"]}}, "ground_state": {"method": "r²SCAN", "program": "our DFT code", "energy_above_hull_meV_per_atom": 0, "magnetic_order": "none"}, "notes_on_the_results": {"notes": ["Aligned by the mean electrostatic potential, HSE06's valence-band top lies 0.86 eV below r²SCAN's, and its conduction-band bottom 0.37 eV above r²SCAN's, whose gap is 5.98 eV with the supercell's settings. Unless it is said below, a deep level stays put while those edges move, so its depth changes by that edge's shift.", "The formation energies and levels are from single points in our DFT code with r²SCAN, at the same k-point, on the structures that VASP relaxed: the perfect cell's and the defect's at charges of +1, 0 and −1, and also as the trapped electron distorts it. The elements' energies are our DFT code's too, as the chemical potentials are. The structures, the spins and the orbitals that decide which states count are VASP's. So are r²SCAN's own gap and band edges above.", "The level (+1/−1) takes more than one electron at once (negative U), and there the charge 0 lies 0.86 eV higher with its electron self-trapped (and its self-interaction taken out).", "At a charge of +1, it has 1 O at 0.98 Å. At a charge of −1, it has 1 Ga at 1.54 Å, and one F atom has moved 1.2 Å away from it.", "These further numbers aren't settled. The distortion that traps the electron costs 2.09 eV, so that its light would peak at 3.57 eV.", "With the Fermi level at the valence-band top, the formation energy is 3.37 eV at a charge of 0. By these runs that charge is never stable.", "H₂ is taken as no richer than at 1000 K and 1 bar, and all else is at 0 K. Steam and hydrogen's other gaseous compounds are counted only as solids at 0 K, so in a crystal that hydrogen reduces easily the true formation energy is higher. With the Fermi level less than 2.29 eV above the valence-band top its energy is below zero, so it would form until it had pushed the Fermi level back."]}, "run_times": {"this_property": ["Our DFT code, r²SCAN single point, 6 runs: from 12 s (16 atoms, 75 k-points) to 34 s (65 atoms, 1 k-point, spin-polarised) on 4 vCPUs, summing to 2.1 min.", "Our DFT code, HSE06 single point with band energies (16 atoms, 32 k-points, bands at 1 k-point): 29 s on 16 vCPUs (AMD EPYC).", "Our DFT code, r²SCAN single point with band energies, 2 runs (16 atoms, 108 k-points): 13 s (bands at 14 k-points) and 19 s (bands at 4 k-points) on 4 vCPUs (Intel Xeon).", "Our DFT code, r²SCAN DFPT Γ-point phonons, permittivity and Born charges with their ground state (16 atoms, 75 k-points, further k-points of its own for the field's response): 20 s on 16 vCPUs (AMD EPYC).", "pydefect, finite-size charge corrections, 18 runs: 2 to 3 s each on 4 vCPUs, summing to 43 s.", "Its runs, timed or not, include those on the perfect crystal, and any on an element, but not those behind its hull of competing phases."]}}